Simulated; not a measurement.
{"formula": "Si2Te3S", "space_group": "Cm", "property": "Pockels effect", "method": {"name": "r²SCAN perturbation theory for χ⁽²⁾, the Raman tensors and the Born charges, and r²SCAN+rVV10 finite displacements for the vibrations at Γ, in a clamped cell at 0 K and at low optical frequency", "program": "The DFT code, with our own scripts for combining those by Veithen, Gonze and Ghosez's formula", "known_error": "In our tests on three crystals whose gaps in r²SCAN are under 1.5 eV, CdSe's r was 0.9 times the measured one, GaAs's 1.4 times, and CuCl's had the wrong sign."}, "notes": ["r is in Voigt's notation, with x along a, y along b and z normal to both. Symmetry gives the entries that aren't listed, and all change sign in the inverted crystal.", "Each largest value is over all polarisations of the light and directions of the field. The field's sense, which isn't given, is the one that makes r positive, and its parts' signs follow that.", "A field E changes the refractive index n by −n³rE/2.", "The electrons' and the ions' parts are given for the six largest entries only.", "The values leave out spin–orbit coupling.", "The remaining notes are on the crystal's structure and ground state.", "Without spin–orbit coupling, a narrow gap in r²SCAN+rVV10 of a compound of Sb, Te, Hg or Tl can be too wide as well as too narrow."], "caution": "The crystal's structure or ground state is in some doubt; see the notes after the results.", "values": {"largest_r_pm_per_V": 2.09, "largest_n3r_pm_per_V": 28.8, "largest_n3r_over_the_permittivity_along_the_field_pm_per_V": 4.53, "of_the_largest_r": {"light_polarised": "along c", "field": "at θ = 41° from z and φ = 180° from x", "electrons_part_pm_per_V": 1.94, "ions_part_pm_per_V": 0.14, "clamped_permittivity_along_the_field": 5.78, "vibrations_that_give_most": [{"frequency_cm-1": 86, "part_pm_per_V": 0.67, "kinetic_energy": "82% on Te"}, {"frequency_cm-1": 70, "part_pm_per_V": -0.28, "kinetic_energy": "93% on Te"}, {"frequency_cm-1": 127, "part_pm_per_V": -0.15, "kinetic_energy": "78% on S and 21% on Te"}]}, "of_the_largest_n3r": {"light_polarised": "at θ = 78° from z and φ = 180° from x", "field": "at θ = 72° from z and φ = 180° from x", "refractive_index": 2.473, "r_pm_per_V": 1.91, "electrons_part_pm_per_V": 1.66, "ions_part_pm_per_V": 0.25, "vibrations_that_give_most": [{"frequency_cm-1": 70, "part_pm_per_V": 0.27, "kinetic_energy": "93% on Te"}, {"frequency_cm-1": 146, "part_pm_per_V": 0.26, "kinetic_energy": "92% on Te"}]}, "of_the_largest_n3r_over_the_permittivity": {"light_polarised": "at θ = 63° from z and φ = 180° from x", "field": "at θ = 45° from z and φ = 180° from x", "refractive_index": 2.415, "r_pm_per_V": 1.9, "electrons_part_pm_per_V": 1.68, "ions_part_pm_per_V": 0.22, "clamped_permittivity_along_the_field": 5.92, "vibrations_that_give_most": [{"frequency_cm-1": 424, "part_pm_per_V": 0.2, "kinetic_energy": "89% on Si"}, {"frequency_cm-1": 519, "part_pm_per_V": -0.1, "kinetic_energy": "61% on Si and 39% on S"}]}, "r_pm_per_V": {"r11": 1.77, "r33": -1.57, "r31": 0.97, "r42": -0.85, "r23": -0.62, "r13": -0.39, "r53": 0.38, "r21": -0.36, "r62": -0.2, "r51": -0.18}, "electrons_parts_pm_per_V": {"r11": 1.65, "r33": -1.26, "r31": 0.95, "r42": -0.72, "r23": -0.43, "r13": -0.02}, "ions_parts_pm_per_V": {"r11": 0.12, "r33": -0.31, "r31": 0.01, "r42": -0.13, "r23": -0.18, "r13": -0.37}, "refractive_indices_for_light_polarised": {"at θ = 0° from z and φ = 0° from x": 2.161, "along a": 2.491, "along b": 2.787}}, "structure": {"cell": {"a": 11.691, "b": 6.172, "c": 6.511, "beta": 122.79}, "sites": [["Si", "4b", 0, 0.2403, 0], ["Te", "2a", 0.1334, 0, 0.366], ["Te", "2a", 0.3617, 0, 0.0793], ["Te", "2a", 0.6264, 0, 0.8926], ["S", "2a", 0.894, 0, 0.717]], "relaxed_in": "r²SCAN+rVV10", "starting_structure": "a calculated one from the Open Quantum Materials Database"}, "ground_state": {"method": "r²SCAN+rVV10", "program": "dft", "energy_above_hull_meV_per_atom": 52, "magnetic_order": "none"}, "notes_on_the_results": {"notes": ["The electrons' response keeps r²SCAN's own gap, which is about 0.9 eV on its k-mesh, though a mesh can miss the band edges. The cell is clamped, as above its acoustic resonances, so the part that a piezoelectric strain adds is left out.", "The remaining notes are on the crystal's structure and ground state.", "In a separate calculation of its elastic constants at 0 K, a strain lowered the structure's energy, so it came out mechanically unstable. These values are for it undistorted."]}, "run_times": {"this_property": ["r²SCAN DFPT Raman tensors and χ⁽²⁾ with their ground state (6 atoms, 4×4×4 k-mesh, 7×7×7 k-mesh for the density and further k-points of its own for the field's response): 2.8 min on 16 vCPUs (AMD EPYC).", "r²SCAN+rVV10 finite-difference Γ-point phonons with their ground state (6 atoms, 120 k-points): 61 s on 16 vCPUs (AMD EPYC).", "r²SCAN DFPT permittivity and Born charges with their ground state (6 atoms, 120 k-points, further k-points of its own for the field's response): 25 s on 16 vCPUs (AMD EPYC).", "Together these used 68 vCPU-minutes."]}}